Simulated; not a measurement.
{"what": "One Ar atom of 35 eV hits a monolayer of WSe₂, along the normal, as an ion from a plasma would", "aimed_at": "a point 0.1 Å from the highest W atom", "series": "Other records change one of the energy, the projectile, the angle, the aim and the surface.", "method": "Born–Oppenheimer dynamics on r²SCAN forces from plane-wave PAW DFT in VASP, at a cutoff of 400 eV, with the PAW files Se_GW, W_sv_GW and Ar_GW, the Γ point, Gaussian smearing of 0.08 eV and no dipole correction. Our script moved the atoms by velocity Verlet, with a varying time step. The slab was relaxed in r²SCAN, to forces of 0.03 eV/Å, and starts at rest, with no thermal or zero-point motion. The Ar arrives as a neutral atom with 35 eV far from the surface, and stands for an ion that has been neutralised on its way in. Atoms over 6.8 Å to the side of the first contact have a weak friction, which takes up what would have spread sideways, unless the projectile has touched them or they're off their sites. Spin-polarised states are tried as atoms come loose. They're also tried every 70 steps while a bond is broken. Up to 32 more trials come every four steps while a recoil of B, C, N, O, S, Se, Mo or W that has been torn from its bonds has no moment, or has come back with a high spin (when a lower one is tried), and up to 20 of them every ten steps while a bond is broken and there's no spin. A torn recoil counts as loose. If a trial's state is lower, and the atom or group that gains the moment is loose, that gets the difference back as motion, having been pulled back by too high a state. Otherwise the difference is lost. Whatever comes clear of the slab is taken out of the cell, and its energy is corrected for the rest of its way by calculating it and the slab apart. The run ends 60 fs after the last atom had 1 eV or was on its way out, or at a limit of time or steps. It goes on for up to 510 fs after the hardest collision while a halogen, or a projectile heavier than He, is driven in and most of the energy is potential, since it may then rebound. This one reached its limit at 702 fs, and was continued while something was on its way out, for up to half as long again. If a bond has changed, or the slab has gained or lost an atom, it's then relaxed with its back held, which is a sudden quench.", "surface": "The sheet has the bulk crystal's lattice, and hangs free. For this impact it was repeated sideways, to 1.94 times the area. The cell is W₃₁Se₆₂, over 292 Å², and 3.3 Å thick.", "known_errors": "This is one trajectory, and no yield or mean. The first collision changes smoothly with the aim and the energy, but what leaves and what damage stays can change wholly with a shift of a few tenths of an Å, as a real surface's vibrations would bring. The surface is undamaged, where one under a plasma is soon disordered. The electrons stay in their ground state, so an ion's neutralisation energy and any heating of the electrons are left out. Along the part of its path that lies no more than 1 Å outside the slab, Lindhard and Scharff's formula puts the projectile's loss to them at 1.2 eV (3% of its energy), which is only a rough guide for so slow an atom, and ignores the slab's gap, which should lessen it. The usual cells' sizes and frictions were tested with the learned potential NEP89 and a ZBL repulsion, on 780 impacts of Ar at 25 to 75 eV on 13 surfaces, against cells of about 800 to 1,500 atoms, which for the amorphous ones were wider but no deeper. The projectile's fate was the same in 97%, and the energy that it kept differed by a mean 0.4% of the impact's. Where either cell lost an atom off its top, both lost as many in about 70%. The counts of broken bonds differed by 28% of their mean. The sheet has no substrate, which would stiffen it, and could catch or send back what passes through. This sort of impact hasn't been checked against measurements.", "doubts": ["Some of these results are doubtful; see the notes after them."], "depths": "Depths count down from the host's top, which is the highest atom of its own elements in the slab at rest, outside any loose molecule, and are negative above that. Bonds are judged by distance.", "first_atoms_near_the_line_of_flight_in_r²SCAN": [{"atom": "Se", "depth_Å": 0.0, "off_the_line_by_Å": 1.84, "bonded_to": "3 W", "its_shortest_bond_Å": 2.53, "Bader_charge_e": -0.57}, {"atom": "Se", "depth_Å": 0.0, "off_the_line_by_Å": 1.87, "bonded_to": "3 W", "its_shortest_bond_Å": 2.53, "Bader_charge_e": -0.57}, {"atom": "W", "depth_Å": 1.67, "off_the_line_by_Å": 0.1, "bonded_to": "6 Se", "its_shortest_bond_Å": 2.53, "Bader_charge_e": 1.13}, {"atom": "Se", "depth_Å": 3.33, "off_the_line_by_Å": 1.84, "bonded_to": "3 W", "its_shortest_bond_Å": 2.53, "Bader_charge_e": -0.57}], "outcome_in_r²SCAN": "The Ar is reflected, and keeps 10.85 eV (31.0% of its energy). Knocked out through the back: WSe₃. Once relaxed, atoms of the slab that have moved by over 1 Å: 1 Se (it began level with the host's top), of which 1 took a like atom's place. The furthest move is 2.63 Å. Bonds between its remaining atoms that are broken: none. New ones: none.", "the_trajectory_in_r²SCAN": {"fs": 768, "steps": 172, "the_projectile's_greatest_depth_Å": 0.09, "its_closest_approaches_Å": {"Se": 1.97, "W": 1.66}, "falls_to_a_lower_electronic_state": ["0.01 eV at 63 fs", "0.07 eV at 504 fs, of which 0.07 went back into motion"], "what_came_clear": [{"what": "Ar", "through": "the top", "clear_after_fs": 88, "kinetic_energy_far_away_eV": 10.85, "degrees_from_the_normal": 3, "turned_by_degrees": 177, "cost_of_the_rest_of_its_way_when_taken_out_eV": 0.03}, {"what": "WSe₃", "through": "the back", "clear_after_fs": 768, "from_depths_Å": [1.7, 3.3, 3.3, 3.3], "kinetic_energy_far_away_eV": 1.26, "degrees_from_the_normal": 5, "cost_of_the_rest_of_its_way_when_taken_out_eV": 0.09, "kinetic_energy_of_spinning_and_vibrating_then_eV": 0.99}], "greatest_kinetic_energy_of_one_of_the_slab's_atoms_eV": {"Se": {"in_the_trajectory": 3.21, "from_a_head-on_collision_of_two_free_atoms": 31.23}, "W": {"in_the_trajectory": 5.79, "from_a_head-on_collision_of_two_free_atoms": 20.53}}, "where_the_energy_is_at_the_end_eV": {"the_motion_of_all_that_left": 13.11, "the_motion_of_all_that_stayed": 3.03, "potential_energy": 15.93, "taken_up_by_friction": 2.91, "lost_in_changes_of_electronic_state": 0.01, "lost_by_the_total's_error": 0.01}, "some_steps": {"columns": ["fs", "the projectile's depth, Å", "its kinetic energy, eV", "its nearest atom, Å", "the slab's kinetic energy, eV", "the potential energy, eV"], "rows": [[1.0, -3.42, 35.02, "Se 3.88", 0.0, -0.02], [6.0, -2.77, 34.9, "Se 3.33", 0.0, 0.1], [11.0, -2.12, 34.01, "Se 2.81", 0.0, 1.0], [16.2, -1.47, 30.26, "Se 2.37", 0.04, 4.71], [21.9, -0.84, 20.99, "Se 2.06", 0.52, 13.54], [29.3, -0.21, 9.97, "W 1.89", 3.4, 21.62], [34.9, 0.06, 0.97, "W 1.66", 7.46, 26.71], [46.8, -0.29, 6.95, "W 2.26", 14.89, 13.22], [57.1, -0.95, 9.82, "Se 2.86", 12.11, 13.18], [66.3, -1.61, 10.67, "Se 3.32", 9.61, 14.84], [75.3, -2.26, 10.85, "Se 3.73", 8.86, 15.41], [84.3, -2.9, 10.88, "Se 4.12", 8.68, 15.56], [126.3, null, null, null, 5.43, 18.86], [755.5, null, null, null, 5.27, 16.01]]}}, "the_hardest_collision": {"about": "The step with the greatest force on the projectile, before anything had left. Its potential energy counts from the slab at rest and the projectile far away, and is a single point in each method on r²SCAN's structures.", "fs": 34.9, "depth_Å": 0.06, "nearest_atom": "W", "distance_Å": 1.66, "r²SCAN_force_eV_per_Å": 46.0, "the_projectile's_kinetic_energy_eV": 0.97, "potential_energy_eV": {"r²SCAN": 26.71, "r²SCAN+rVV10": 26.5, "PBEsol": 25.0, "RPBE": 27.2}, "the_methods'_spread": "2.20 eV, which is 6% of the impact's energy"}, "afterwards": {"about": "The slab was relaxed in r²SCAN to forces of 0.07 eV/Å, which can leave a few tenths of an eV of strain. The lasting energy is that of this slab, and of each atom or group that was taken out, relaxed and at rest, over the untouched slab's and the free projectile's. The other methods' are single points on r²SCAN's structures. One k-point couples the damage to its periodic images, so each method's value includes -0.03 eV, by which a shifted 2×2 mesh changes r²SCAN's on the same structures. Places are given less the layer's own drift and ripples.", "lasting_energy_eV (negative is downhill)": {"r²SCAN": 11.24, "r²SCAN+rVV10": 12.24, "PBEsol": 12.5, "RPBE": 9.11}, "methods_on_its_sign": "they agree", "starting_places_with_no_like_atom_within_1_Å": "1 W and 3 Se", "the_furthest_moves_of_over_1_Å": ["Se from -1.75 -0.99 0.00 to -1.29 -0.74 -2.58"]}, "starting_structure": {"about": "36 atoms at and beneath the first contact, relaxed in r²SCAN. All places are in Cartesian Å, with x and y from the aim, and z from the host's top. The line of flight crosses x = y = 0 at z = -1.67.", "cell": [[11.55, -14.289, 0.0], [6.6, 17.147, 0.0], [0.0, 0.0, 17.3]], "r²SCAN_gap_on_these_k-points_eV": 2.23, "atoms": ["Se 1.56 -0.99 0.00", "Se -0.09 1.87 0.00", "Se -1.75 -0.99 0.00", "Se 3.20 1.87 0.00", "Se -0.10 -3.84 0.00", "Se -3.39 1.87 0.00", "Se 4.86 -0.99 0.00", "Se 1.56 4.73 0.00", "Se 3.21 -3.84 0.00", "Se -1.74 4.73 0.00", "Se -3.39 -3.84 0.00", "Se -5.04 -0.99 0.00", "W -0.09 -0.03 -1.67", "W 3.21 -0.03 -1.67", "W 1.55 2.82 -1.67", "W 1.55 -2.89 -1.67", "W -1.74 2.82 -1.67", "W -1.74 -2.89 -1.67", "W -3.39 -0.03 -1.67", "W 4.85 2.82 -1.67", "W 4.85 -2.89 -1.67", "W -0.10 5.68 -1.67", "W -0.09 -5.75 -1.67", "W -5.04 2.82 -1.67", "Se 1.55 -0.99 -3.33", "Se -0.09 1.87 -3.33", "Se -1.75 -0.99 -3.33", "Se 3.20 1.87 -3.33", "Se -0.10 -3.84 -3.33", "Se -3.40 1.87 -3.33", "Se 4.86 -0.99 -3.33", "Se 1.56 4.73 -3.33", "Se 3.21 -3.84 -3.33", "Se -1.75 4.73 -3.33", "Se -3.39 -3.84 -3.33", "Se -5.05 -0.99 -3.33"]}, "notes_on_the_results": {"doubts": ["The run reached its limit of time at 702 fs, and was stopped at 768, so more might yet have happened."]}, "run_times": ["r²SCAN relaxation in VASP (93 atoms): 1,131 s on 32 vCPUs (AMD EPYC).", "single points of a free atom or molecule in VASP, in several spin states (r²SCAN), 2 runs (1 to 4 atoms): 32 to 233 s each on 16 vCPUs (AMD EPYC, Intel Xeon).", "a leg of a r²SCAN trajectory in VASP, 8 runs (94 atoms): 3,816 to 8,288 s each on 32 vCPUs (AMD EPYC).", "single points in VASP (r²SCAN, r²SCAN+rVV10, PBEsol, RPBE), 3 runs (89 to 94 atoms): 369 to 600 s each on 32 vCPUs (AMD EPYC, Intel Xeon).", "single points of a free atom or molecule in VASP, in several spin states (r²SCAN, r²SCAN+rVV10, PBEsol, RPBE), 2 runs (1 to 4 atoms): 54 to 423 s each on 16 vCPUs (AMD EPYC).", "r²SCAN relaxation in VASP, after an impact (89 atoms): 1,926 s on 32 vCPUs (AMD EPYC).", "r²SCAN relaxation in VASP, after an impact (4 atoms): 342 s on 4 vCPUs (Intel Xeon).", "single point in VASP (r²SCAN), 2 runs (89 to 93 atoms): 663 to 1,104 s each on 32 vCPUs (AMD EPYC).", "r²SCAN single point in VASP, with Bader's charges by critic2 (93 atoms): 375 s on 32 vCPUs (Intel Xeon)."]}